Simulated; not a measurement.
{"formula": "Ba2CuZnMn2F14", "space_group": "C2/c", "property": "band gap", "method": {"name": "HSE06, without phonons or spin–orbit coupling", "program": "dft", "known_error": "In our tests on 44 magnetic insulators of 3d metals, HSE06 missed the measured gap, mostly an edge of absorption, by 0.7 eV on average, and was usually too wide."}, "notes": ["Excitations within a partly filled d shell can absorb light far below this gap.", "Coordinates of k are in the reciprocal axes of the conventional cell.", "The remaining notes are on the crystal's structure and ground state.", "r²SCAN+U can choose the wrong magnetic order, or give one to a crystal that really has none."], "caution": "The crystal's structure or ground state is in some doubt; see the notes after the results.", "structure": {"cell": {"a": 13.722, "b": 5.266, "c": 14.533, "beta": 93.25}, "sites": [["Ba", "8f", 0.186, 0.439, 0.1256], ["Cu", "4a", 0, 0, 0], ["Zn", "4e", 0, 0.9468, 0.25], ["Mn", "8f", 0.1187, 0.492, 0.3745], ["F", "8f", 0.0039, 0.3959, 0.6625], ["F", "8f", 0.0481, 0.0627, 0.1263], ["F", "8f", 0.0772, 0.2962, 0.4903], ["F", "8f", 0.1123, 0.215, 0.2908], ["F", "8f", 0.137, 0.2243, 0.9551], ["F", "8f", 0.1652, 0.2708, 0.7712], ["F", "8f", 0.2456, 0.4116, 0.4078]], "relaxed_in": "r²SCAN+U (U = 1.7 eV on Mn)", "starting_structure": "a calculated one from the Materials Project"}, "values": {"band_gap_eV": 3.73, "gap_type": "direct", "valence_top_at": "zone-boundary point k = (1, 0, 0)", "conduction_bottom_at": "zone-boundary point k = (1, 0, 0)", "least_direct_gap_eV": 3.73, "sizes_of_the_largest_moments_within_atomic_spheres_μB": {"Mn": 3.26, "Cu": 0.82}}, "ground_state": {"method": "r²SCAN+U", "program": "dft", "energy_above_hull_meV_per_atom": 23, "band_gap_eV": 1.58, "magnetic_order": "ferrimagnetic", "kind_of_order_is_decided_in_this_method": false}, "notes_on_the_results": {"notes": ["Both edges belong to the majority spin.", "The valence bands are as high at Γ, to within 0.01 eV.", "The remaining notes are on the crystal's structure and ground state.", "The magnetic order is undecided, since the lowest states are too close to rank with confidence.", "The gap depends on the order: in r²SCAN+U and on the same k-points, another state, with opposed spins and no net moment, has a gap that is 0.05 eV wider."]}, "run_times": {"this_property": ["HSE06 single point with band energies (40 atoms, 15 k-points, bands at 6 k-points, spin-polarised): 61 s on 32 vCPUs (AMD EPYC)."]}}